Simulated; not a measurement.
{"series": "F atoms in place of O in amorphous In–Ga–Zn oxides with In:Zn = 1:1", "what_changes": "Ga's share of the cations, and the rate of cooling where the members' names differ in it", "about": "These values are gathered from the members' own records, and the series may have further members that aren't given here. A pair of members is compared in the methods that have both. The methods disagree on it if two put it in opposite orders, each by more than any stated margin, and it's otherwise too close to tell if one is within that margin. Signs are counted likewise. A percentage is null where the mean size is within the margin. Agreement between methods doesn't show that they're right.", "quantities": [{"quantity": "the mean over sites of the barrier of the lowest hop found at charge +1 (F moves to another place), in eV", "methods_and_checks": ["Plane-wave PAW DFT in our DFT code, in periodic amorphous cells of about 72 metal atoms that a learned potential quenched and r²SCAN relaxed. r²SCAN found the structures, and the hybrids are single points there. DD-PBE0 has 1/ε∞ of exact exchange, and HISS is a double range-separated hybrid. Each site is an O that was chosen at random, apart from its cell's others. \"HSE06, relaxed\" is no single point, but has each structure converged again in HSE06. At each charge DFT relaxed starting structures about the site. Where a first round of those gave a form of the wanted sort, with an even number of electrons, a learned potential proposed more. The lowest form of that sort was taken, which needn't be the lowest in the cell. Where hops were searched, it then settled, step by step, into any lower minimum that it reaches with its charge kept, either over less than 0.2 eV or, if that minimum is no hop away, by a way no higher than its lowest hop. The film wasn't annealed about it. At +1 it's the ion F⁻ at the chosen O's site, or within 2.5 Å of it. At −1, r²SCAN searched for a form that traps two further electrons on metals, of which one lies within 4.2 Å of that site or of the ion. Where there is none, or the level (+1/−1) lies over the conduction edge, it's a shallow donor as far as this search shows, and any such trap is at most metastable. Its starts had the ion at or beside its site, so that form and level are for an ion that has had no time to diffuse away. Parting into a neutral vacancy and a distant ion is often lower, and is estimated apart, where both were calculated. That adds the vacancy's formation energy to that of the added ion that is its cell's lowest in r²SCAN, with no interaction or barrier. Charge 0 wasn't searched, since all three traps of one electron that we tested gave it to the band in a larger cell. A hop moves the defect by over 1.5 Å, or changes which anions are bonded to each other. It keeps its charge all the way, and in r²SCAN has a barrier back of at least 0.15 eV. Ways on which the charge leaves for a band weren't aimed at, and don't count. A move of under 2.5 Å counts only if the ion both loses a metal and gains one. Changing places with an O was hardly searched. A hop may only cross the void that it's in, and leaving that can take several times as much, so the lowest doesn't show how mobile it is. Its hops were aimed at places between the film's atoms. Most leave its own site vacant, though an O may move in. Those by way of a second vacancy, which may be far lower, weren't searched. A hop's barrier is r²SCAN's highest saddle over the start, with no zero-point energy or correction for images. Where it has several, those within 0.1 eV of that one were tested too, and some lower ones, as where its prefactor is large. Its rate adds the waiting time over any of them that lengthens the wait by a quarter or more in some method. An untested one may still be the slowest. A rate is along that one way, and counts no time in any minimum but the start. A hop's end may fall further. A single hop may be undone, so these aren't the activation energies of diffusion. A hop is a site's lowest of its sort in r²SCAN, even where the defect would sooner ionise. A site has no value where none of that sort was converged, and may have none where its search suggests a lower one, so those that have one needn't be typical. Nor has it one in a method in which the hop is shallow, with a filled level at its start or a counted saddle over the conduction edge or within 0.3 eV of it. Of a site's hops that end with the same sort of bonds among anions, only the lowest counts, and none does where a lower way was left unjoined. Two sites that lead to one form and hop count once. The methods share their sites, so they can agree on a difference that is only the sites' scatter. At 14 sites of seven such defects in two compositions, r²SCAN's search was repeated with about twice the starts and paths. Two, of F and Cl in an O's place, found lower starts and hadn't ended. Of the others' 14 lowest barriers, eight stayed within 0.05 eV, and six fell, by 3 to 23%, so a lower hop is often missed. Converged again in cells four times as large, in r²SCAN at the lower cutoff, 13 barriers moved by 0.06 eV (root mean square; 4% of their mean), and one of them by about 20%. Another, which moves 26 atoms, didn't converge there. At the same structures, 94 r²SCAN barriers, none of them O₂'s, differed in VASP by 0.05 eV (root mean square; 4% of their mean), and the oxide ion's by 9%. Against the RPA at the same structures, 131 barriers of F, Cl, N₂ and the oxide ion differed by 8% in r²SCAN, 4% in HSE06, 5% in DD-PBE0 and 14% in HISS (root mean squares, over their mean of 1.3 eV). These defects' prefactors weren't tested, and nor was the harmonic approximation. We know of no measured barrier or rate that is surely this defect's, so these values are unchecked."], "members": [{"member": "In:Ga:Zn = 1:0:1, cooled at 10 K/ps", "note": "Over 10 of 14 sites, with a standard error of about 0.12. Those that have it needn't be typical.", "r²SCAN": 1.5, "HSE06": 1.58, "DD-PBE0": 1.58, "HISS": 1.75, "HSE06, relaxed": 1.58}, {"member": "In:Ga:Zn = 2:1:2, cooled at 10 K/ps", "note": "Over 12 of 14 sites, with a standard error of about 0.19.", "r²SCAN": 1.39, "HSE06": 1.46, "DD-PBE0": 1.47, "HISS": 1.59, "HSE06, relaxed": 1.45}, {"member": "In:Ga:Zn = 1:1:1, cooled at 10 K/ps", "note": "Over 26 of 32 sites, with a standard error of about 0.10.", "r²SCAN": 1.76, "HSE06": 1.8, "DD-PBE0": 1.81, "HISS": 1.89, "HSE06, relaxed": 1.79}, {"member": "In:Ga:Zn = 1:2:1, cooled at 10 K/ps", "note": "Over 14 of 16 sites, with a standard error of about 0.11.", "r²SCAN": 1.74, "HSE06": 1.8, "DD-PBE0": 1.83, "HISS": 1.94, "HSE06, relaxed": 1.8}, {"member": "In:Ga:Zn = 1:4:1, cooled at 10 K/ps", "note": "Over 15 of 16 sites, with a standard error of about 0.15.", "r²SCAN": 1.59, "HSE06": 1.6, "DD-PBE0": 1.62, "HISS": 1.68, "HSE06, relaxed": 1.6}], "agreement": {"margin": 0.27, "all methods": {"on_each_member's_sign": {"agree": 5, "disagree": 0}, "on_each_pair's_order": {"agree": 2, "disagree": 0, "too_close_to_tell": 8}}, "HSE06 against r²SCAN": {"on_each_member's_sign": {"agree": 5, "disagree": 0}, "on_each_pair's_order": {"agree": 2, "disagree": 0, "too_close_to_tell": 8}, "mean_difference": 0.052, "mean_absolute_difference_as_percent_of_the_mean_size": 3.3, "mean_absolute_difference_in_changes_between_members_as_percent_of_their_mean_size": null}, "DD-PBE0 against r²SCAN": {"on_each_member's_sign": {"agree": 5, "disagree": 0}, "on_each_pair's_order": {"agree": 2, "disagree": 0, "too_close_to_tell": 8}, "mean_difference": 0.066, "mean_absolute_difference_as_percent_of_the_mean_size": 4.1, "mean_absolute_difference_in_changes_between_members_as_percent_of_their_mean_size": null}, "HISS against r²SCAN": {"on_each_member's_sign": {"agree": 5, "disagree": 0}, "on_each_pair's_order": {"agree": 2, "disagree": 0, "too_close_to_tell": 8}, "mean_difference": 0.174, "mean_absolute_difference_as_percent_of_the_mean_size": 10.9, "mean_absolute_difference_in_changes_between_members_as_percent_of_their_mean_size": null}, "HSE06, relaxed against r²SCAN": {"on_each_member's_sign": {"agree": 5, "disagree": 0}, "on_each_pair's_order": {"agree": 2, "disagree": 0, "too_close_to_tell": 8}, "mean_difference": 0.048, "mean_absolute_difference_as_percent_of_the_mean_size": 3.0, "mean_absolute_difference_in_changes_between_members_as_percent_of_their_mean_size": null}}}, {"quantity": "the mean over sites of log10 of the rate per second of the lowest hop found at charge +1 (F moves to another place), at 400 °C", "methods_and_checks": ["Plane-wave PAW DFT in our DFT code, in periodic amorphous cells of about 72 metal atoms that a learned potential quenched and r²SCAN relaxed. r²SCAN found the structures, and the hybrids are single points there. DD-PBE0 has 1/ε∞ of exact exchange, and HISS is a double range-separated hybrid. Each site is an O that was chosen at random, apart from its cell's others. \"HSE06, relaxed\" is no single point, but has each structure converged again in HSE06. At each charge DFT relaxed starting structures about the site. Where a first round of those gave a form of the wanted sort, with an even number of electrons, a learned potential proposed more. The lowest form of that sort was taken, which needn't be the lowest in the cell. Where hops were searched, it then settled, step by step, into any lower minimum that it reaches with its charge kept, either over less than 0.2 eV or, if that minimum is no hop away, by a way no higher than its lowest hop. The film wasn't annealed about it. At +1 it's the ion F⁻ at the chosen O's site, or within 2.5 Å of it. At −1, r²SCAN searched for a form that traps two further electrons on metals, of which one lies within 4.2 Å of that site or of the ion. Where there is none, or the level (+1/−1) lies over the conduction edge, it's a shallow donor as far as this search shows, and any such trap is at most metastable. Its starts had the ion at or beside its site, so that form and level are for an ion that has had no time to diffuse away. Parting into a neutral vacancy and a distant ion is often lower, and is estimated apart, where both were calculated. That adds the vacancy's formation energy to that of the added ion that is its cell's lowest in r²SCAN, with no interaction or barrier. Charge 0 wasn't searched, since all three traps of one electron that we tested gave it to the band in a larger cell. A hop moves the defect by over 1.5 Å, or changes which anions are bonded to each other. It keeps its charge all the way, and in r²SCAN has a barrier back of at least 0.15 eV. Ways on which the charge leaves for a band weren't aimed at, and don't count. A move of under 2.5 Å counts only if the ion both loses a metal and gains one. Changing places with an O was hardly searched. A hop may only cross the void that it's in, and leaving that can take several times as much, so the lowest doesn't show how mobile it is. Its hops were aimed at places between the film's atoms. Most leave its own site vacant, though an O may move in. Those by way of a second vacancy, which may be far lower, weren't searched. A hop's barrier is r²SCAN's highest saddle over the start, with no zero-point energy or correction for images. Where it has several, those within 0.1 eV of that one were tested too, and some lower ones, as where its prefactor is large. Its rate adds the waiting time over any of them that lengthens the wait by a quarter or more in some method. An untested one may still be the slowest. A rate is along that one way, and counts no time in any minimum but the start. A hop's end may fall further. A single hop may be undone, so these aren't the activation energies of diffusion. A hop is a site's lowest of its sort in r²SCAN, even where the defect would sooner ionise. A site has no value where none of that sort was converged, and may have none where its search suggests a lower one, so those that have one needn't be typical. Nor has it one in a method in which the hop is shallow, with a filled level at its start or a counted saddle over the conduction edge or within 0.3 eV of it. Of a site's hops that end with the same sort of bonds among anions, only the lowest counts, and none does where a lower way was left unjoined. Rates are from harmonic transition-state theory with quantum modes and no thermal expansion, times Skodje and Truhlar's tunnelling factor for a parabolic barrier. A prefactor is one saddle's rate divided by exp(−barrier/kT), so it includes the zero-point energy, which the barrier leaves out. Every method's rate has r²SCAN's prefactor, in which any other mode within 15 cm⁻¹ of zero counts as 15. Two sites that lead to one form and hop count once. The methods share their sites, so they can agree on a difference that is only the sites' scatter. At 14 sites of seven such defects in two compositions, r²SCAN's search was repeated with about twice the starts and paths. Two, of F and Cl in an O's place, found lower starts and hadn't ended. Of the others' 14 lowest barriers, eight stayed within 0.05 eV, and six fell, by 3 to 23%, so a lower hop is often missed. Converged again in cells four times as large, in r²SCAN at the lower cutoff, 13 barriers moved by 0.06 eV (root mean square; 4% of their mean), and one of them by about 20%. Another, which moves 26 atoms, didn't converge there. At the same structures, 94 r²SCAN barriers, none of them O₂'s, differed in VASP by 0.05 eV (root mean square; 4% of their mean), and the oxide ion's by 9%. Against the RPA at the same structures, 131 barriers of F, Cl, N₂ and the oxide ion differed by 8% in r²SCAN, 4% in HSE06, 5% in DD-PBE0 and 14% in HISS (root mean squares, over their mean of 1.3 eV). These defects' prefactors weren't tested, and nor was the harmonic approximation. We know of no measured barrier or rate that is surely this defect's, so these values are unchecked."], "members": [{"member": "In:Ga:Zn = 1:0:1, cooled at 10 K/ps", "note": "Over 8 of 14 sites, with a standard error of about 0.93. Those that have it needn't be typical.", "r²SCAN": 1.9, "HSE06": 1.5, "DD-PBE0": 1.5, "HISS": 0.6, "HSE06, relaxed": 1.5}, {"member": "In:Ga:Zn = 2:1:2, cooled at 10 K/ps", "note": "Over 12 of 14 sites, with a standard error of about 1.56.", "r²SCAN": 2.8, "HSE06": 2.4, "DD-PBE0": 2.3, "HISS": 1.4, "HSE06, relaxed": 2.4}, {"member": "In:Ga:Zn = 1:1:1, cooled at 10 K/ps", "note": "Over 25 of 32 sites, with a standard error of about 0.78. Those that have it needn't be typical.", "r²SCAN": 0.3, "HSE06": 0.1, "DD-PBE0": -0.1, "HISS": -0.7, "HSE06, relaxed": 0.1}, {"member": "In:Ga:Zn = 1:2:1, cooled at 10 K/ps", "note": "Over 14 of 16 sites, with a standard error of about 0.89.", "r²SCAN": 0.3, "HSE06": -0.2, "DD-PBE0": -0.4, "HISS": -1.2, "HSE06, relaxed": -0.2}, {"member": "In:Ga:Zn = 1:4:1, cooled at 10 K/ps", "note": "Over 15 of 16 sites, with a standard error of about 1.04.", "r²SCAN": 0.7, "HSE06": 0.6, "DD-PBE0": 0.5, "HISS": 0.1, "HSE06, relaxed": 0.7}], "agreement": {"margin": 2.21, "all methods": {"on_each_member's_sign": {"agree": 0, "disagree": 0, "too_close_to_tell": 5}, "on_each_pair's_order": {"agree": 1, "disagree": 0, "too_close_to_tell": 9}}, "HSE06 against r²SCAN": {"on_each_member's_sign": {"agree": 1, "disagree": 0, "too_close_to_tell": 4}, "on_each_pair's_order": {"agree": 2, "disagree": 0, "too_close_to_tell": 8}, "mean_difference": -0.32, "mean_absolute_difference_as_percent_of_the_mean_size": null, "mean_absolute_difference_in_changes_between_members_as_percent_of_their_mean_size": null}, "DD-PBE0 against r²SCAN": {"on_each_member's_sign": {"agree": 1, "disagree": 0, "too_close_to_tell": 4}, "on_each_pair's_order": {"agree": 2, "disagree": 0, "too_close_to_tell": 8}, "mean_difference": -0.44, "mean_absolute_difference_as_percent_of_the_mean_size": null, "mean_absolute_difference_in_changes_between_members_as_percent_of_their_mean_size": null}, "HISS against r²SCAN": {"on_each_member's_sign": {"agree": 0, "disagree": 0, "too_close_to_tell": 5}, "on_each_pair's_order": {"agree": 1, "disagree": 0, "too_close_to_tell": 9}, "mean_difference": -1.16, "mean_absolute_difference_as_percent_of_the_mean_size": null, "mean_absolute_difference_in_changes_between_members_as_percent_of_their_mean_size": null}, "HSE06, relaxed against r²SCAN": {"on_each_member's_sign": {"agree": 1, "disagree": 0, "too_close_to_tell": 4}, "on_each_pair's_order": {"agree": 2, "disagree": 0, "too_close_to_tell": 8}, "mean_difference": -0.3, "mean_absolute_difference_as_percent_of_the_mean_size": null, "mean_absolute_difference_in_changes_between_members_as_percent_of_their_mean_size": null}}}, {"quantity": "the mean over sites of the level (+1/−1) from the conduction edge, in eV", "methods_and_checks": ["Plane-wave PAW DFT in our DFT code, in periodic amorphous cells of about 72 metal atoms that a learned potential quenched and r²SCAN relaxed. r²SCAN found the structures, and the hybrids are single points there. DD-PBE0 has 1/ε∞ of exact exchange, and HISS is a double range-separated hybrid. Each site is an O that was chosen at random, apart from its cell's others. \"HSE06, relaxed\" is no single point, but has each structure converged again in HSE06. At each charge DFT relaxed starting structures about the site. Where a first round of those gave a form of the wanted sort, with an even number of electrons, a learned potential proposed more. The lowest form of that sort was taken, which needn't be the lowest in the cell. Where hops were searched, it then settled, step by step, into any lower minimum that it reaches with its charge kept, either over less than 0.2 eV or, if that minimum is no hop away, by a way no higher than its lowest hop. The film wasn't annealed about it. At +1 it's the ion F⁻ at the chosen O's site, or within 2.5 Å of it. At −1, r²SCAN searched for a form that traps two further electrons on metals, of which one lies within 4.2 Å of that site or of the ion. Where there is none, or the level (+1/−1) lies over the conduction edge, it's a shallow donor as far as this search shows, and any such trap is at most metastable. Its starts had the ion at or beside its site, so that form and level are for an ion that has had no time to diffuse away. Parting into a neutral vacancy and a distant ion is often lower, and is estimated apart, where both were calculated. That adds the vacancy's formation energy to that of the added ion that is its cell's lowest in r²SCAN, with no interaction or barrier. Charge 0 wasn't searched, since all three traps of one electron that we tested gave it to the band in a larger cell. A formation energy has the Fermi level at the same method's conduction edge, counts F from ½F₂ and O from ½O₂ at rest, and has Kumagai and Oba's correction for a charge's images. A level (q/q′) is the Fermi level at which those charges' lowest forms tie. Unless they say otherwise, levels are counted from the same method's conduction edge in the perfect cell, with its atoms at rest, so a positive one is in the band. The valence edge is that cell's highest filled level, and a level under it means that the holes would rather be in the band. Two charges' forms may lie at different places, and what is calculated from both then includes the energy of that move. A site that has no such form, as one that traps nothing, has no value. Two sites that lead to one form count once. The methods share their sites, so they can agree on a difference that is only the sites' scatter. At 30 sites of ten such defects in three compositions, r²SCAN's search was repeated with up to twice the starts and other random shakes. Of their 55 forms, 51 kept their energy within 0.05 eV. The other four differed by 0.3 to 0.5 eV (20 to 35% of r²SCAN's mean gap), two each way, so a search can miss a lower form. The two that fell were among the five traps beside F or Cl, so the level (+1/−1) may well be too high, there by 0.15 eV. In cells four times as large, relaxed again in r²SCAN at the lower cutoff and with no new search, 55 formation energies moved by 0.13 eV, and 39 levels by 0.12 (root mean squares; both about 9% of that gap). Those of charged added O, of two holes and of two trapped electrons moved by up to 0.5. At the same structures, 16 r²SCAN levels differed in VASP by 0.04 eV, and 47 formation energies by 0.08 (root mean squares; 3 and 6% of that gap). From each method's conduction edge, 27 two-electron levels of added O, and of N, F or Cl in an O's place, lay on average 0.60 eV higher in r²SCAN than in the RPA with G₀W₀'s edge, and 0.42 higher in HSE06 (20 and 14% of G₀W₀'s gap). DD-PBE0's and HISS's differed from the RPA's by 2 and 4% of it (root mean squares). No energy or level of this defect in an amorphous film was compared with a measurement, so those and their trends with composition are unchecked. In crystals, the enthalpies of making ZnF₂ and GaF₃ from their metals' oxides and F₂, with O₂ given off, were compared with measured ones, at 298 K and with r²SCAN's harmonic modes. HSE06's were 2.5% off (0.05 eV for each F; a root mean square), within our bar of 0.2 eV, r²SCAN's and DD-PBE0's 3%, and HISS's 6%. In crystalline In₂O₃ and ZnO, r²SCAN's search found no form that traps further electrons. That agrees with measured films of In₂O₃ and (Mg,Zn)O, in which F is a shallow donor, though most of their F gives no carrier. HSE06's gap of amorphous InGaZnO₄ is 21% under measured ones, and DD-PBE0's and HISS's are 8 to 9% over."], "members": [{"member": "In:Ga:Zn = 1:0:1, cooled at 10 K/ps", "note": "Over 10 of 14 sites, with a standard error of about 0.18. It leaves out the 4 at which r²SCAN found no trap. At 10 of the 10 the trap is shallow in r²SCAN, and a larger cell may not hold it. Hops were searched at 13 sites, which lets a form settle lower.", "r²SCAN": 1.29, "HSE06": 1.13, "DD-PBE0": 0.84, "HISS": 0.88, "HSE06, relaxed": 1.09}, {"member": "In:Ga:Zn = 2:1:2, cooled at 10 K/ps", "note": "Over 13 of 14 sites, with a standard error of about 0.08. It leaves out the 1 at which r²SCAN found no trap. At 12 of the 13 the trap is shallow in r²SCAN, and a larger cell may not hold it. Hops were searched at 14 sites, which lets a form settle lower.", "r²SCAN": 1.16, "HSE06": 0.98, "DD-PBE0": 0.63, "HISS": 0.73}, {"member": "In:Ga:Zn = 1:1:1, cooled at 10 K/ps", "note": "Over 28 of 32 sites, with a standard error of about 0.07. It leaves out the 1 at which r²SCAN found no trap. At 18 of the 28 the trap is shallow in r²SCAN, and a larger cell may not hold it. Hops were searched at 32 sites, which lets a form settle lower.", "r²SCAN": 1.0, "HSE06": 0.83, "DD-PBE0": 0.45, "HISS": 0.59, "HSE06, relaxed": 0.79}, {"member": "In:Ga:Zn = 1:2:1, cooled at 10 K/ps", "note": "Over 16 of 16 sites, with a standard error of about 0.06. At 10 of the 16 the trap is shallow in r²SCAN, and a larger cell may not hold it. Hops were searched at 15 sites, which lets a form settle lower.", "r²SCAN": 0.74, "HSE06": 0.55, "DD-PBE0": 0.13, "HISS": 0.29, "HSE06, relaxed": 0.51}, {"member": "In:Ga:Zn = 1:4:1, cooled at 10 K/ps", "note": "Over 14 of 16 sites, with a standard error of about 0.06. At 3 of the 14 the trap is shallow in r²SCAN, and a larger cell may not hold it. Hops were searched at 16 sites, which lets a form settle lower.", "r²SCAN": 0.72, "HSE06": 0.51, "DD-PBE0": 0.05, "HISS": 0.22, "HSE06, relaxed": 0.47}], "agreement": {"margin": 0.25, "all methods": {"on_each_member's_sign": {"agree": 3, "disagree": 0, "too_close_to_tell": 2}, "on_each_pair's_order": {"agree": 7, "disagree": 0, "too_close_to_tell": 3}}, "HSE06 against r²SCAN": {"on_each_member's_sign": {"agree": 5, "disagree": 0}, "on_each_pair's_order": {"agree": 7, "disagree": 0, "too_close_to_tell": 3}, "mean_difference": -0.182, "mean_absolute_difference_as_percent_of_the_mean_size": 18.5, "mean_absolute_difference_in_changes_between_members_as_percent_of_their_mean_size": 7.7}, "DD-PBE0 against r²SCAN": {"on_each_member's_sign": {"agree": 3, "disagree": 0, "too_close_to_tell": 2}, "on_each_pair's_order": {"agree": 7, "disagree": 0, "too_close_to_tell": 3}, "mean_difference": -0.562, "mean_absolute_difference_as_percent_of_the_mean_size": 57.2, "mean_absolute_difference_in_changes_between_members_as_percent_of_their_mean_size": 33.3}, "HISS against r²SCAN": {"on_each_member's_sign": {"agree": 4, "disagree": 0, "too_close_to_tell": 1}, "on_each_pair's_order": {"agree": 7, "disagree": 0, "too_close_to_tell": 3}, "mean_difference": -0.44, "mean_absolute_difference_as_percent_of_the_mean_size": 44.8, "mean_absolute_difference_in_changes_between_members_as_percent_of_their_mean_size": 14.1}, "HSE06, relaxed against r²SCAN": {"on_each_member's_sign": {"agree": 4, "disagree": 0}, "on_each_pair's_order": {"agree": 5, "disagree": 0, "too_close_to_tell": 1}, "mean_difference": -0.222, "mean_absolute_difference_as_percent_of_the_mean_size": 23.7, "mean_absolute_difference_in_changes_between_members_as_percent_of_their_mean_size": 8.6}}}, {"quantity": "the mean over sites of the formation energy at charge +1, in eV", "methods_and_checks": ["Plane-wave PAW DFT in our DFT code, in periodic amorphous cells of about 72 metal atoms that a learned potential quenched and r²SCAN relaxed. r²SCAN found the structures, and the hybrids are single points there. DD-PBE0 has 1/ε∞ of exact exchange, and HISS is a double range-separated hybrid. Each site is an O that was chosen at random, apart from its cell's others. \"HSE06, relaxed\" is no single point, but has each structure converged again in HSE06. At each charge DFT relaxed starting structures about the site. Where a first round of those gave a form of the wanted sort, with an even number of electrons, a learned potential proposed more. The lowest form of that sort was taken, which needn't be the lowest in the cell. Where hops were searched, it then settled, step by step, into any lower minimum that it reaches with its charge kept, either over less than 0.2 eV or, if that minimum is no hop away, by a way no higher than its lowest hop. The film wasn't annealed about it. At +1 it's the ion F⁻ at the chosen O's site, or within 2.5 Å of it. At −1, r²SCAN searched for a form that traps two further electrons on metals, of which one lies within 4.2 Å of that site or of the ion. Where there is none, or the level (+1/−1) lies over the conduction edge, it's a shallow donor as far as this search shows, and any such trap is at most metastable. Its starts had the ion at or beside its site, so that form and level are for an ion that has had no time to diffuse away. Parting into a neutral vacancy and a distant ion is often lower, and is estimated apart, where both were calculated. That adds the vacancy's formation energy to that of the added ion that is its cell's lowest in r²SCAN, with no interaction or barrier. Charge 0 wasn't searched, since all three traps of one electron that we tested gave it to the band in a larger cell. A formation energy has the Fermi level at the same method's conduction edge, counts F from ½F₂ and O from ½O₂ at rest, and has Kumagai and Oba's correction for a charge's images. A level (q/q′) is the Fermi level at which those charges' lowest forms tie. Unless they say otherwise, levels are counted from the same method's conduction edge in the perfect cell, with its atoms at rest, so a positive one is in the band. The valence edge is that cell's highest filled level, and a level under it means that the holes would rather be in the band. Two charges' forms may lie at different places, and what is calculated from both then includes the energy of that move. A site that has no such form, as one that traps nothing, has no value. Two sites that lead to one form count once. The methods share their sites, so they can agree on a difference that is only the sites' scatter. At 30 sites of ten such defects in three compositions, r²SCAN's search was repeated with up to twice the starts and other random shakes. Of their 55 forms, 51 kept their energy within 0.05 eV. The other four differed by 0.3 to 0.5 eV (20 to 35% of r²SCAN's mean gap), two each way, so a search can miss a lower form. The two that fell were among the five traps beside F or Cl, so the level (+1/−1) may well be too high, there by 0.15 eV. In cells four times as large, relaxed again in r²SCAN at the lower cutoff and with no new search, 55 formation energies moved by 0.13 eV, and 39 levels by 0.12 (root mean squares; both about 9% of that gap). Those of charged added O, of two holes and of two trapped electrons moved by up to 0.5. At the same structures, 16 r²SCAN levels differed in VASP by 0.04 eV, and 47 formation energies by 0.08 (root mean squares; 3 and 6% of that gap). From each method's conduction edge, 27 two-electron levels of added O, and of N, F or Cl in an O's place, lay on average 0.60 eV higher in r²SCAN than in the RPA with G₀W₀'s edge, and 0.42 higher in HSE06 (20 and 14% of G₀W₀'s gap). DD-PBE0's and HISS's differed from the RPA's by 2 and 4% of it (root mean squares). No energy or level of this defect in an amorphous film was compared with a measurement, so those and their trends with composition are unchecked. In crystals, the enthalpies of making ZnF₂ and GaF₃ from their metals' oxides and F₂, with O₂ given off, were compared with measured ones, at 298 K and with r²SCAN's harmonic modes. HSE06's were 2.5% off (0.05 eV for each F; a root mean square), within our bar of 0.2 eV, r²SCAN's and DD-PBE0's 3%, and HISS's 6%. In crystalline In₂O₃ and ZnO, r²SCAN's search found no form that traps further electrons. That agrees with measured films of In₂O₃ and (Mg,Zn)O, in which F is a shallow donor, though most of their F gives no carrier. HSE06's gap of amorphous InGaZnO₄ is 21% under measured ones, and DD-PBE0's and HISS's are 8 to 9% over."], "members": [{"member": "In:Ga:Zn = 1:0:1, cooled at 10 K/ps", "note": "Over 14 of 14 sites, with a standard error of about 0.08. At 4 of the 14 sites r²SCAN found no trap for further electrons at the defect. Hops were searched at 13 sites, which lets a form settle lower.", "r²SCAN": -1.55, "HSE06": -1.4, "DD-PBE0": -1.11, "HISS": -1.11, "HSE06, relaxed": -1.37}, {"member": "In:Ga:Zn = 2:1:2, cooled at 10 K/ps", "note": "Over 14 of 14 sites, with a standard error of about 0.09. At 1 of the 14 sites r²SCAN found no trap for further electrons at the defect. Hops were searched at 14 sites, which lets a form settle lower.", "r²SCAN": -1.21, "HSE06": -1.03, "DD-PBE0": -0.68, "HISS": -0.7}, {"member": "In:Ga:Zn = 1:1:1, cooled at 10 K/ps", "note": "Over 30 of 32 sites, with a standard error of about 0.06. At 1 of the 32 sites r²SCAN found no trap for further electrons at the defect. Hops were searched at 32 sites, which lets a form settle lower.", "r²SCAN": -1.09, "HSE06": -0.87, "DD-PBE0": -0.48, "HISS": -0.53, "HSE06, relaxed": -0.83}, {"member": "In:Ga:Zn = 1:2:1, cooled at 10 K/ps", "note": "Over 16 of 16 sites, with a standard error of about 0.07. Hops were searched at 15 sites, which lets a form settle lower.", "r²SCAN": -1.01, "HSE06": -0.8, "DD-PBE0": -0.38, "HISS": -0.48, "HSE06, relaxed": -0.76}, {"member": "In:Ga:Zn = 1:4:1, cooled at 10 K/ps", "note": "Over 15 of 16 sites, with a standard error of about 0.11. Hops were searched at 16 sites, which lets a form settle lower.", "r²SCAN": -0.73, "HSE06": -0.49, "DD-PBE0": -0.02, "HISS": -0.1, "HSE06, relaxed": -0.45}], "agreement": {"margin": 0.16, "all methods": {"on_each_member's_sign": {"agree": 4, "disagree": 0, "too_close_to_tell": 1}, "on_each_pair's_order": {"agree": 8, "disagree": 0, "too_close_to_tell": 2}}, "HSE06 against r²SCAN": {"on_each_member's_sign": {"agree": 5, "disagree": 0}, "on_each_pair's_order": {"agree": 8, "disagree": 0, "too_close_to_tell": 2}, "mean_difference": 0.2, "mean_absolute_difference_as_percent_of_the_mean_size": 17.9, "mean_absolute_difference_in_changes_between_members_as_percent_of_their_mean_size": 12.0}, "DD-PBE0 against r²SCAN": {"on_each_member's_sign": {"agree": 4, "disagree": 0, "too_close_to_tell": 1}, "on_each_pair's_order": {"agree": 8, "disagree": 0, "too_close_to_tell": 2}, "mean_difference": 0.584, "mean_absolute_difference_as_percent_of_the_mean_size": 52.2, "mean_absolute_difference_in_changes_between_members_as_percent_of_their_mean_size": 34.8}, "HISS against r²SCAN": {"on_each_member's_sign": {"agree": 4, "disagree": 0, "too_close_to_tell": 1}, "on_each_pair's_order": {"agree": 8, "disagree": 0, "too_close_to_tell": 2}, "mean_difference": 0.534, "mean_absolute_difference_as_percent_of_the_mean_size": 47.8, "mean_absolute_difference_in_changes_between_members_as_percent_of_their_mean_size": 23.4}, "HSE06, relaxed against r²SCAN": {"on_each_member's_sign": {"agree": 4, "disagree": 0}, "on_each_pair's_order": {"agree": 5, "disagree": 0, "too_close_to_tell": 1}, "mean_difference": 0.242, "mean_absolute_difference_as_percent_of_the_mean_size": 22.1, "mean_absolute_difference_in_changes_between_members_as_percent_of_their_mean_size": 12.2}}}, {"quantity": "the mean over sites of the formation energy at charge −1, in eV", "methods_and_checks": ["Plane-wave PAW DFT in our DFT code, in periodic amorphous cells of about 72 metal atoms that a learned potential quenched and r²SCAN relaxed. r²SCAN found the structures, and the hybrids are single points there. DD-PBE0 has 1/ε∞ of exact exchange, and HISS is a double range-separated hybrid. Each site is an O that was chosen at random, apart from its cell's others. \"HSE06, relaxed\" is no single point, but has each structure converged again in HSE06. At each charge DFT relaxed starting structures about the site. Where a first round of those gave a form of the wanted sort, with an even number of electrons, a learned potential proposed more. The lowest form of that sort was taken, which needn't be the lowest in the cell. Where hops were searched, it then settled, step by step, into any lower minimum that it reaches with its charge kept, either over less than 0.2 eV or, if that minimum is no hop away, by a way no higher than its lowest hop. The film wasn't annealed about it. At +1 it's the ion F⁻ at the chosen O's site, or within 2.5 Å of it. At −1, r²SCAN searched for a form that traps two further electrons on metals, of which one lies within 4.2 Å of that site or of the ion. Where there is none, or the level (+1/−1) lies over the conduction edge, it's a shallow donor as far as this search shows, and any such trap is at most metastable. Its starts had the ion at or beside its site, so that form and level are for an ion that has had no time to diffuse away. Parting into a neutral vacancy and a distant ion is often lower, and is estimated apart, where both were calculated. That adds the vacancy's formation energy to that of the added ion that is its cell's lowest in r²SCAN, with no interaction or barrier. Charge 0 wasn't searched, since all three traps of one electron that we tested gave it to the band in a larger cell. A formation energy has the Fermi level at the same method's conduction edge, counts F from ½F₂ and O from ½O₂ at rest, and has Kumagai and Oba's correction for a charge's images. A level (q/q′) is the Fermi level at which those charges' lowest forms tie. Unless they say otherwise, levels are counted from the same method's conduction edge in the perfect cell, with its atoms at rest, so a positive one is in the band. The valence edge is that cell's highest filled level, and a level under it means that the holes would rather be in the band. Two charges' forms may lie at different places, and what is calculated from both then includes the energy of that move. A site that has no such form, as one that traps nothing, has no value. Two sites that lead to one form count once. The methods share their sites, so they can agree on a difference that is only the sites' scatter. At 30 sites of ten such defects in three compositions, r²SCAN's search was repeated with up to twice the starts and other random shakes. Of their 55 forms, 51 kept their energy within 0.05 eV. The other four differed by 0.3 to 0.5 eV (20 to 35% of r²SCAN's mean gap), two each way, so a search can miss a lower form. The two that fell were among the five traps beside F or Cl, so the level (+1/−1) may well be too high, there by 0.15 eV. In cells four times as large, relaxed again in r²SCAN at the lower cutoff and with no new search, 55 formation energies moved by 0.13 eV, and 39 levels by 0.12 (root mean squares; both about 9% of that gap). Those of charged added O, of two holes and of two trapped electrons moved by up to 0.5. At the same structures, 16 r²SCAN levels differed in VASP by 0.04 eV, and 47 formation energies by 0.08 (root mean squares; 3 and 6% of that gap). From each method's conduction edge, 27 two-electron levels of added O, and of N, F or Cl in an O's place, lay on average 0.60 eV higher in r²SCAN than in the RPA with G₀W₀'s edge, and 0.42 higher in HSE06 (20 and 14% of G₀W₀'s gap). DD-PBE0's and HISS's differed from the RPA's by 2 and 4% of it (root mean squares). No energy or level of this defect in an amorphous film was compared with a measurement, so those and their trends with composition are unchecked. In crystals, the enthalpies of making ZnF₂ and GaF₃ from their metals' oxides and F₂, with O₂ given off, were compared with measured ones, at 298 K and with r²SCAN's harmonic modes. HSE06's were 2.5% off (0.05 eV for each F; a root mean square), within our bar of 0.2 eV, r²SCAN's and DD-PBE0's 3%, and HISS's 6%. In crystalline In₂O₃ and ZnO, r²SCAN's search found no form that traps further electrons. That agrees with measured films of In₂O₃ and (Mg,Zn)O, in which F is a shallow donor, though most of their F gives no carrier. HSE06's gap of amorphous InGaZnO₄ is 21% under measured ones, and DD-PBE0's and HISS's are 8 to 9% over."], "members": [{"member": "In:Ga:Zn = 1:0:1, cooled at 10 K/ps", "note": "Over 10 of 14 sites, with a standard error of about 0.37. Those that have it needn't be typical. At 4 of the 14 sites r²SCAN found no trap for further electrons at the defect. At 10 of the 10 the trap is shallow in r²SCAN, and a larger cell may not hold it. Hops were searched at 13 sites, which lets a form settle lower.", "r²SCAN": 1.13, "HSE06": 1.0, "DD-PBE0": 0.71, "HISS": 0.82, "HSE06, relaxed": 0.95}, {"member": "In:Ga:Zn = 2:1:2, cooled at 10 K/ps", "note": "Over 13 of 14 sites, with a standard error of about 0.16. At 1 of the 14 sites r²SCAN found no trap for further electrons at the defect. At 12 of the 13 the trap is shallow in r²SCAN, and a larger cell may not hold it. Hops were searched at 14 sites, which lets a form settle lower.", "r²SCAN": 1.07, "HSE06": 0.9, "DD-PBE0": 0.55, "HISS": 0.71, "HSE06, relaxed": 0.85}, {"member": "In:Ga:Zn = 1:1:1, cooled at 10 K/ps", "note": "Over 30 of 32 sites, with a standard error of about 0.13. At 1 of the 32 sites r²SCAN found no trap for further electrons at the defect. At 19 of the 30 the trap is shallow in r²SCAN, and a larger cell may not hold it. Hops were searched at 32 sites, which lets a form settle lower.", "r²SCAN": 0.86, "HSE06": 0.74, "DD-PBE0": 0.36, "HISS": 0.58, "HSE06, relaxed": 0.7}, {"member": "In:Ga:Zn = 1:2:1, cooled at 10 K/ps", "note": "Over 16 of 16 sites, with a standard error of about 0.09. At 10 of the 16 the trap is shallow in r²SCAN, and a larger cell may not hold it. Hops were searched at 15 sites, which lets a form settle lower.", "r²SCAN": 0.46, "HSE06": 0.3, "DD-PBE0": -0.12, "HISS": 0.11, "HSE06, relaxed": 0.26}, {"member": "In:Ga:Zn = 1:4:1, cooled at 10 K/ps", "note": "Over 15 of 16 sites, with a standard error of about 0.08. At 3 of the 15 the trap is shallow in r²SCAN, and a larger cell may not hold it. Hops were searched at 16 sites, which lets a form settle lower.", "r²SCAN": 0.66, "HSE06": 0.48, "DD-PBE0": 0.03, "HISS": 0.26, "HSE06, relaxed": 0.44}], "agreement": {"margin": 0.52, "all methods": {"on_each_member's_sign": {"agree": 2, "disagree": 0, "too_close_to_tell": 3}, "on_each_pair's_order": {"agree": 2, "disagree": 0, "too_close_to_tell": 8}}, "HSE06 against r²SCAN": {"on_each_member's_sign": {"agree": 3, "disagree": 0, "too_close_to_tell": 2}, "on_each_pair's_order": {"agree": 2, "disagree": 0, "too_close_to_tell": 8}, "mean_difference": -0.152, "mean_absolute_difference_as_percent_of_the_mean_size": 18.2, "mean_absolute_difference_in_changes_between_members_as_percent_of_their_mean_size": null}, "DD-PBE0 against r²SCAN": {"on_each_member's_sign": {"agree": 2, "disagree": 0, "too_close_to_tell": 3}, "on_each_pair's_order": {"agree": 2, "disagree": 0, "too_close_to_tell": 8}, "mean_difference": -0.53, "mean_absolute_difference_as_percent_of_the_mean_size": 63.4, "mean_absolute_difference_in_changes_between_members_as_percent_of_their_mean_size": null}, "HISS against r²SCAN": {"on_each_member's_sign": {"agree": 3, "disagree": 0, "too_close_to_tell": 2}, "on_each_pair's_order": {"agree": 2, "disagree": 0, "too_close_to_tell": 8}, "mean_difference": -0.34, "mean_absolute_difference_as_percent_of_the_mean_size": 40.7, "mean_absolute_difference_in_changes_between_members_as_percent_of_their_mean_size": null}, "HSE06, relaxed against r²SCAN": {"on_each_member's_sign": {"agree": 3, "disagree": 0, "too_close_to_tell": 2}, "on_each_pair's_order": {"agree": 2, "disagree": 0, "too_close_to_tell": 8}, "mean_difference": -0.196, "mean_absolute_difference_as_percent_of_the_mean_size": 23.4, "mean_absolute_difference_in_changes_between_members_as_percent_of_their_mean_size": null}}}, {"quantity": "the mean over sites of the Fermi level at which the ion at charge +1 would take two electrons and part into a neutral vacancy and a distant ion, from the conduction edge, in eV", "methods_and_checks": ["Plane-wave PAW DFT in our DFT code, in periodic amorphous cells of about 72 metal atoms that a learned potential quenched and r²SCAN relaxed. r²SCAN found the structures, and the hybrids are single points there. DD-PBE0 has 1/ε∞ of exact exchange, and HISS is a double range-separated hybrid. Each site is an O that was chosen at random, apart from its cell's others. \"HSE06, relaxed\" is no single point, but has each structure converged again in HSE06. At each charge DFT relaxed starting structures about the site. Where a first round of those gave a form of the wanted sort, with an even number of electrons, a learned potential proposed more. The lowest form of that sort was taken, which needn't be the lowest in the cell. Where hops were searched, it then settled, step by step, into any lower minimum that it reaches with its charge kept, either over less than 0.2 eV or, if that minimum is no hop away, by a way no higher than its lowest hop. The film wasn't annealed about it. At +1 it's the ion F⁻ at the chosen O's site, or within 2.5 Å of it. At −1, r²SCAN searched for a form that traps two further electrons on metals, of which one lies within 4.2 Å of that site or of the ion. Where there is none, or the level (+1/−1) lies over the conduction edge, it's a shallow donor as far as this search shows, and any such trap is at most metastable. Its starts had the ion at or beside its site, so that form and level are for an ion that has had no time to diffuse away. Parting into a neutral vacancy and a distant ion is often lower, and is estimated apart, where both were calculated. That adds the vacancy's formation energy to that of the added ion that is its cell's lowest in r²SCAN, with no interaction or barrier. Charge 0 wasn't searched, since all three traps of one electron that we tested gave it to the band in a larger cell. A formation energy has the Fermi level at the same method's conduction edge, counts F from ½F₂ and O from ½O₂ at rest, and has Kumagai and Oba's correction for a charge's images. A level (q/q′) is the Fermi level at which those charges' lowest forms tie. Unless they say otherwise, levels are counted from the same method's conduction edge in the perfect cell, with its atoms at rest, so a positive one is in the band. The valence edge is that cell's highest filled level, and a level under it means that the holes would rather be in the band. Two charges' forms may lie at different places, and what is calculated from both then includes the energy of that move. A site that has no such form, as one that traps nothing, has no value. Two sites that lead to one form count once. The methods share their sites, so they can agree on a difference that is only the sites' scatter. At 30 sites of ten such defects in three compositions, r²SCAN's search was repeated with up to twice the starts and other random shakes. Of their 55 forms, 51 kept their energy within 0.05 eV. The other four differed by 0.3 to 0.5 eV (20 to 35% of r²SCAN's mean gap), two each way, so a search can miss a lower form. The two that fell were among the five traps beside F or Cl, so the level (+1/−1) may well be too high, there by 0.15 eV. In cells four times as large, relaxed again in r²SCAN at the lower cutoff and with no new search, 55 formation energies moved by 0.13 eV, and 39 levels by 0.12 (root mean squares; both about 9% of that gap). Those of charged added O, of two holes and of two trapped electrons moved by up to 0.5. At the same structures, 16 r²SCAN levels differed in VASP by 0.04 eV, and 47 formation energies by 0.08 (root mean squares; 3 and 6% of that gap). From each method's conduction edge, 27 two-electron levels of added O, and of N, F or Cl in an O's place, lay on average 0.60 eV higher in r²SCAN than in the RPA with G₀W₀'s edge, and 0.42 higher in HSE06 (20 and 14% of G₀W₀'s gap). DD-PBE0's and HISS's differed from the RPA's by 2 and 4% of it (root mean squares). No energy or level of this defect in an amorphous film was compared with a measurement, so those and their trends with composition are unchecked. In crystals, the enthalpies of making ZnF₂ and GaF₃ from their metals' oxides and F₂, with O₂ given off, were compared with measured ones, at 298 K and with r²SCAN's harmonic modes. HSE06's were 2.5% off (0.05 eV for each F; a root mean square), within our bar of 0.2 eV, r²SCAN's and DD-PBE0's 3%, and HISS's 6%. In crystalline In₂O₃ and ZnO, r²SCAN's search found no form that traps further electrons. That agrees with measured films of In₂O₃ and (Mg,Zn)O, in which F is a shallow donor, though most of their F gives no carrier. HSE06's gap of amorphous InGaZnO₄ is 21% under measured ones, and DD-PBE0's and HISS's are 8 to 9% over."], "members": [{"member": "In:Ga:Zn = 1:0:1, cooled at 10 K/ps", "note": "Over 10 of 14 sites, with a standard error of about 0.08. Those that have it needn't be typical. At 2 of the 10 the vacancy is shallow in r²SCAN. Hops were searched at 13 sites, which lets a form settle lower.", "r²SCAN": 0.89, "HSE06": 0.73, "DD-PBE0": 0.44, "HISS": 0.47, "HSE06, relaxed": 0.7}, {"member": "In:Ga:Zn = 2:1:2, cooled at 10 K/ps", "note": "Over 13 of 14 sites, with a standard error of about 0.06. At 3 of the 13 the vacancy is shallow in r²SCAN. Hops were searched at 14 sites, which lets a form settle lower.", "r²SCAN": 0.92, "HSE06": 0.76, "DD-PBE0": 0.41, "HISS": 0.5}, {"member": "In:Ga:Zn = 1:1:1, cooled at 10 K/ps", "note": "Over 29 of 32 sites, with a standard error of about 0.04. At 4 of the 29 the vacancy is shallow in r²SCAN. Hops were searched at 32 sites, which lets a form settle lower.", "r²SCAN": 0.77, "HSE06": 0.57, "DD-PBE0": 0.18, "HISS": 0.27, "HSE06, relaxed": 0.53}, {"member": "In:Ga:Zn = 1:2:1, cooled at 10 K/ps", "note": "Over 12 of 16 sites, with a standard error of about 0.07. Those that have it needn't be typical. Hops were searched at 15 sites, which lets a form settle lower.", "r²SCAN": 0.7, "HSE06": 0.51, "DD-PBE0": 0.08, "HISS": 0.22, "HSE06, relaxed": 0.47}, {"member": "In:Ga:Zn = 1:4:1, cooled at 10 K/ps", "note": "Over 13 of 16 sites, with a standard error of about 0.08. At 1 of the 13 the vacancy is shallow in r²SCAN. Hops were searched at 16 sites, which lets a form settle lower.", "r²SCAN": 0.51, "HSE06": 0.3, "DD-PBE0": -0.16, "HISS": -0.02, "HSE06, relaxed": 0.27}], "agreement": {"margin": 0.11, "all methods": {"on_each_member's_sign": {"agree": 3, "disagree": 1, "too_close_to_tell": 1}, "on_each_pair's_order": {"agree": 8, "disagree": 0, "too_close_to_tell": 2}}, "HSE06 against r²SCAN": {"on_each_member's_sign": {"agree": 5, "disagree": 0}, "on_each_pair's_order": {"agree": 8, "disagree": 0, "too_close_to_tell": 2}, "mean_difference": -0.184, "mean_absolute_difference_as_percent_of_the_mean_size": 24.3, "mean_absolute_difference_in_changes_between_members_as_percent_of_their_mean_size": 13.9}, "DD-PBE0 against r²SCAN": {"on_each_member's_sign": {"agree": 3, "disagree": 1, "too_close_to_tell": 1}, "on_each_pair's_order": {"agree": 8, "disagree": 0, "too_close_to_tell": 2}, "mean_difference": -0.568, "mean_absolute_difference_as_percent_of_the_mean_size": 74.9, "mean_absolute_difference_in_changes_between_members_as_percent_of_their_mean_size": 54.5}, "HISS against r²SCAN": {"on_each_member's_sign": {"agree": 4, "disagree": 0, "too_close_to_tell": 1}, "on_each_pair's_order": {"agree": 8, "disagree": 0, "too_close_to_tell": 2}, "mean_difference": -0.47, "mean_absolute_difference_as_percent_of_the_mean_size": 62.0, "mean_absolute_difference_in_changes_between_members_as_percent_of_their_mean_size": 29.7}, "HSE06, relaxed against r²SCAN": {"on_each_member's_sign": {"agree": 4, "disagree": 0}, "on_each_pair's_order": {"agree": 5, "disagree": 0, "too_close_to_tell": 1}, "mean_difference": -0.225, "mean_absolute_difference_as_percent_of_the_mean_size": 31.4, "mean_absolute_difference_in_changes_between_members_as_percent_of_their_mean_size": 13.2}}}, {"quantity": "the mean over sites of the energy of filling the same site's vacancy from ½F₂, from charge 0 to +1, with electrons at the conduction edge, in eV", "methods_and_checks": ["Plane-wave PAW DFT in our DFT code, in periodic amorphous cells of about 72 metal atoms that a learned potential quenched and r²SCAN relaxed. r²SCAN found the structures, and the hybrids are single points there. DD-PBE0 has 1/ε∞ of exact exchange, and HISS is a double range-separated hybrid. Each site is an O that was chosen at random, apart from its cell's others. \"HSE06, relaxed\" is no single point, but has each structure converged again in HSE06. At each charge DFT relaxed starting structures about the site. Where a first round of those gave a form of the wanted sort, with an even number of electrons, a learned potential proposed more. The lowest form of that sort was taken, which needn't be the lowest in the cell. Where hops were searched, it then settled, step by step, into any lower minimum that it reaches with its charge kept, either over less than 0.2 eV or, if that minimum is no hop away, by a way no higher than its lowest hop. The film wasn't annealed about it. At +1 it's the ion F⁻ at the chosen O's site, or within 2.5 Å of it. At −1, r²SCAN searched for a form that traps two further electrons on metals, of which one lies within 4.2 Å of that site or of the ion. Where there is none, or the level (+1/−1) lies over the conduction edge, it's a shallow donor as far as this search shows, and any such trap is at most metastable. Its starts had the ion at or beside its site, so that form and level are for an ion that has had no time to diffuse away. Parting into a neutral vacancy and a distant ion is often lower, and is estimated apart, where both were calculated. That adds the vacancy's formation energy to that of the added ion that is its cell's lowest in r²SCAN, with no interaction or barrier. Charge 0 wasn't searched, since all three traps of one electron that we tested gave it to the band in a larger cell. A formation energy has the Fermi level at the same method's conduction edge, counts F from ½F₂ and O from ½O₂ at rest, and has Kumagai and Oba's correction for a charge's images. A level (q/q′) is the Fermi level at which those charges' lowest forms tie. Unless they say otherwise, levels are counted from the same method's conduction edge in the perfect cell, with its atoms at rest, so a positive one is in the band. The valence edge is that cell's highest filled level, and a level under it means that the holes would rather be in the band. Two charges' forms may lie at different places, and what is calculated from both then includes the energy of that move. A site that has no such form, as one that traps nothing, has no value. Two sites that lead to one form count once. The methods share their sites, so they can agree on a difference that is only the sites' scatter. At 30 sites of ten such defects in three compositions, r²SCAN's search was repeated with up to twice the starts and other random shakes. Of their 55 forms, 51 kept their energy within 0.05 eV. The other four differed by 0.3 to 0.5 eV (20 to 35% of r²SCAN's mean gap), two each way, so a search can miss a lower form. The two that fell were among the five traps beside F or Cl, so the level (+1/−1) may well be too high, there by 0.15 eV. In cells four times as large, relaxed again in r²SCAN at the lower cutoff and with no new search, 55 formation energies moved by 0.13 eV, and 39 levels by 0.12 (root mean squares; both about 9% of that gap). Those of charged added O, of two holes and of two trapped electrons moved by up to 0.5. At the same structures, 16 r²SCAN levels differed in VASP by 0.04 eV, and 47 formation energies by 0.08 (root mean squares; 3 and 6% of that gap). From each method's conduction edge, 27 two-electron levels of added O, and of N, F or Cl in an O's place, lay on average 0.60 eV higher in r²SCAN than in the RPA with G₀W₀'s edge, and 0.42 higher in HSE06 (20 and 14% of G₀W₀'s gap). DD-PBE0's and HISS's differed from the RPA's by 2 and 4% of it (root mean squares). No energy or level of this defect in an amorphous film was compared with a measurement, so those and their trends with composition are unchecked. In crystals, the enthalpies of making ZnF₂ and GaF₃ from their metals' oxides and F₂, with O₂ given off, were compared with measured ones, at 298 K and with r²SCAN's harmonic modes. HSE06's were 2.5% off (0.05 eV for each F; a root mean square), within our bar of 0.2 eV, r²SCAN's and DD-PBE0's 3%, and HISS's 6%. In crystalline In₂O₃ and ZnO, r²SCAN's search found no form that traps further electrons. That agrees with measured films of In₂O₃ and (Mg,Zn)O, in which F is a shallow donor, though most of their F gives no carrier. HSE06's gap of amorphous InGaZnO₄ is 21% under measured ones, and DD-PBE0's and HISS's are 8 to 9% over."], "members": [{"member": "In:Ga:Zn = 1:0:1, cooled at 10 K/ps", "note": "Over 10 of 14 sites, with a standard error of about 0.13. Those that have it needn't be typical. Hops were searched at 13 sites, which lets a form settle lower.", "r²SCAN": -4.9, "HSE06": -4.52, "DD-PBE0": -4.25, "HISS": -4.68, "HSE06, relaxed": -4.49}, {"member": "In:Ga:Zn = 2:1:2, cooled at 10 K/ps", "note": "Over 10 of 14 sites, with a standard error of about 0.10. Those that have it needn't be typical. Hops were searched at 14 sites, which lets a form settle lower.", "r²SCAN": -4.97, "HSE06": -4.57, "DD-PBE0": -4.27, "HISS": -4.69, "HSE06, relaxed": -4.54}, {"member": "In:Ga:Zn = 1:1:1, cooled at 10 K/ps", "note": "Over 29 of 32 sites, with a standard error of about 0.07. Hops were searched at 32 sites, which lets a form settle lower.", "r²SCAN": -4.9, "HSE06": -4.5, "DD-PBE0": -4.18, "HISS": -4.61, "HSE06, relaxed": -4.46}, {"member": "In:Ga:Zn = 1:2:1, cooled at 10 K/ps", "note": "Over 12 of 16 sites, with a standard error of about 0.13. Those that have it needn't be typical. Hops were searched at 15 sites, which lets a form settle lower.", "r²SCAN": -4.75, "HSE06": -4.35, "DD-PBE0": -4.0, "HISS": -4.42, "HSE06, relaxed": -4.32}, {"member": "In:Ga:Zn = 1:4:1, cooled at 10 K/ps", "note": "Over 12 of 16 sites, with a standard error of about 0.15. Those that have it needn't be typical. Hops were searched at 16 sites, which lets a form settle lower.", "r²SCAN": -4.67, "HSE06": -4.26, "DD-PBE0": -3.9, "HISS": -4.32, "HSE06, relaxed": -4.22}], "agreement": {"margin": 0.21, "all methods": {"on_each_member's_sign": {"agree": 5, "disagree": 0}, "on_each_pair's_order": {"agree": 4, "disagree": 0, "too_close_to_tell": 6}}, "HSE06 against r²SCAN": {"on_each_member's_sign": {"agree": 5, "disagree": 0}, "on_each_pair's_order": {"agree": 4, "disagree": 0, "too_close_to_tell": 6}, "mean_difference": 0.398, "mean_absolute_difference_as_percent_of_the_mean_size": 8.2, "mean_absolute_difference_in_changes_between_members_as_percent_of_their_mean_size": null}, "DD-PBE0 against r²SCAN": {"on_each_member's_sign": {"agree": 5, "disagree": 0}, "on_each_pair's_order": {"agree": 4, "disagree": 0, "too_close_to_tell": 6}, "mean_difference": 0.718, "mean_absolute_difference_as_percent_of_the_mean_size": 14.8, "mean_absolute_difference_in_changes_between_members_as_percent_of_their_mean_size": null}, "HISS against r²SCAN": {"on_each_member's_sign": {"agree": 5, "disagree": 0}, "on_each_pair's_order": {"agree": 4, "disagree": 0, "too_close_to_tell": 6}, "mean_difference": 0.294, "mean_absolute_difference_as_percent_of_the_mean_size": 6.1, "mean_absolute_difference_in_changes_between_members_as_percent_of_their_mean_size": null}, "HSE06, relaxed against r²SCAN": {"on_each_member's_sign": {"agree": 5, "disagree": 0}, "on_each_pair's_order": {"agree": 4, "disagree": 0, "too_close_to_tell": 6}, "mean_difference": 0.432, "mean_absolute_difference_as_percent_of_the_mean_size": 8.9, "mean_absolute_difference_in_changes_between_members_as_percent_of_their_mean_size": null}}}, {"quantity": "the mean over sites of the energy of filling the same site's vacancy from ½F₂, from charge +2 to +1, with electrons at the conduction edge, in eV", "methods_and_checks": ["Plane-wave PAW DFT in our DFT code, in periodic amorphous cells of about 72 metal atoms that a learned potential quenched and r²SCAN relaxed. r²SCAN found the structures, and the hybrids are single points there. DD-PBE0 has 1/ε∞ of exact exchange, and HISS is a double range-separated hybrid. Each site is an O that was chosen at random, apart from its cell's others. \"HSE06, relaxed\" is no single point, but has each structure converged again in HSE06. At each charge DFT relaxed starting structures about the site. Where a first round of those gave a form of the wanted sort, with an even number of electrons, a learned potential proposed more. The lowest form of that sort was taken, which needn't be the lowest in the cell. Where hops were searched, it then settled, step by step, into any lower minimum that it reaches with its charge kept, either over less than 0.2 eV or, if that minimum is no hop away, by a way no higher than its lowest hop. The film wasn't annealed about it. At +1 it's the ion F⁻ at the chosen O's site, or within 2.5 Å of it. At −1, r²SCAN searched for a form that traps two further electrons on metals, of which one lies within 4.2 Å of that site or of the ion. Where there is none, or the level (+1/−1) lies over the conduction edge, it's a shallow donor as far as this search shows, and any such trap is at most metastable. Its starts had the ion at or beside its site, so that form and level are for an ion that has had no time to diffuse away. Parting into a neutral vacancy and a distant ion is often lower, and is estimated apart, where both were calculated. That adds the vacancy's formation energy to that of the added ion that is its cell's lowest in r²SCAN, with no interaction or barrier. Charge 0 wasn't searched, since all three traps of one electron that we tested gave it to the band in a larger cell. A formation energy has the Fermi level at the same method's conduction edge, counts F from ½F₂ and O from ½O₂ at rest, and has Kumagai and Oba's correction for a charge's images. A level (q/q′) is the Fermi level at which those charges' lowest forms tie. Unless they say otherwise, levels are counted from the same method's conduction edge in the perfect cell, with its atoms at rest, so a positive one is in the band. The valence edge is that cell's highest filled level, and a level under it means that the holes would rather be in the band. Two charges' forms may lie at different places, and what is calculated from both then includes the energy of that move. A site that has no such form, as one that traps nothing, has no value. Two sites that lead to one form count once. The methods share their sites, so they can agree on a difference that is only the sites' scatter. At 30 sites of ten such defects in three compositions, r²SCAN's search was repeated with up to twice the starts and other random shakes. Of their 55 forms, 51 kept their energy within 0.05 eV. The other four differed by 0.3 to 0.5 eV (20 to 35% of r²SCAN's mean gap), two each way, so a search can miss a lower form. The two that fell were among the five traps beside F or Cl, so the level (+1/−1) may well be too high, there by 0.15 eV. In cells four times as large, relaxed again in r²SCAN at the lower cutoff and with no new search, 55 formation energies moved by 0.13 eV, and 39 levels by 0.12 (root mean squares; both about 9% of that gap). Those of charged added O, of two holes and of two trapped electrons moved by up to 0.5. At the same structures, 16 r²SCAN levels differed in VASP by 0.04 eV, and 47 formation energies by 0.08 (root mean squares; 3 and 6% of that gap). From each method's conduction edge, 27 two-electron levels of added O, and of N, F or Cl in an O's place, lay on average 0.60 eV higher in r²SCAN than in the RPA with G₀W₀'s edge, and 0.42 higher in HSE06 (20 and 14% of G₀W₀'s gap). DD-PBE0's and HISS's differed from the RPA's by 2 and 4% of it (root mean squares). No energy or level of this defect in an amorphous film was compared with a measurement, so those and their trends with composition are unchecked. In crystals, the enthalpies of making ZnF₂ and GaF₃ from their metals' oxides and F₂, with O₂ given off, were compared with measured ones, at 298 K and with r²SCAN's harmonic modes. HSE06's were 2.5% off (0.05 eV for each F; a root mean square), within our bar of 0.2 eV, r²SCAN's and DD-PBE0's 3%, and HISS's 6%. In crystalline In₂O₃ and ZnO, r²SCAN's search found no form that traps further electrons. That agrees with measured films of In₂O₃ and (Mg,Zn)O, in which F is a shallow donor, though most of their F gives no carrier. HSE06's gap of amorphous InGaZnO₄ is 21% under measured ones, and DD-PBE0's and HISS's are 8 to 9% over."], "members": [{"member": "In:Ga:Zn = 1:0:1, cooled at 10 K/ps", "note": "Over 12 of 14 sites, with a standard error of about 0.11. Hops were searched at 13 sites, which lets a form settle lower.", "r²SCAN": -4.27, "HSE06": -4.27, "DD-PBE0": -4.58, "HISS": -5.06, "HSE06, relaxed": -4.3}, {"member": "In:Ga:Zn = 2:1:2, cooled at 10 K/ps", "note": "Over 12 of 14 sites, with a standard error of about 0.15. Hops were searched at 14 sites, which lets a form settle lower.", "r²SCAN": -4.46, "HSE06": -4.43, "DD-PBE0": -4.83, "HISS": -5.13}, {"member": "In:Ga:Zn = 1:1:1, cooled at 10 K/ps", "note": "Over 28 of 32 sites, with a standard error of about 0.08. Hops were searched at 32 sites, which lets a form settle lower.", "r²SCAN": -4.56, "HSE06": -4.58, "DD-PBE0": -5.04, "HISS": -5.32, "HSE06, relaxed": -4.6}, {"member": "In:Ga:Zn = 1:2:1, cooled at 10 K/ps", "note": "Over 12 of 16 sites, with a standard error of about 0.13. Those that have it needn't be typical. Hops were searched at 15 sites, which lets a form settle lower.", "r²SCAN": -4.66, "HSE06": -4.7, "DD-PBE0": -5.21, "HISS": -5.41, "HSE06, relaxed": -4.73}, {"member": "In:Ga:Zn = 1:4:1, cooled at 10 K/ps", "note": "Over 12 of 16 sites, with a standard error of about 0.15. Those that have it needn't be typical. Hops were searched at 16 sites, which lets a form settle lower.", "r²SCAN": -4.8, "HSE06": -4.81, "DD-PBE0": -5.37, "HISS": -5.52, "HSE06, relaxed": -4.84}], "agreement": {"margin": 0.22, "all methods": {"on_each_member's_sign": {"agree": 5, "disagree": 0}, "on_each_pair's_order": {"agree": 4, "disagree": 0, "too_close_to_tell": 6}}, "HSE06 against r²SCAN": {"on_each_member's_sign": {"agree": 5, "disagree": 0}, "on_each_pair's_order": {"agree": 5, "disagree": 0, "too_close_to_tell": 5}, "mean_difference": -0.008, "mean_absolute_difference_as_percent_of_the_mean_size": 0.4, "mean_absolute_difference_in_changes_between_members_as_percent_of_their_mean_size": 12.7}, "DD-PBE0 against r²SCAN": {"on_each_member's_sign": {"agree": 5, "disagree": 0}, "on_each_pair's_order": {"agree": 5, "disagree": 0, "too_close_to_tell": 5}, "mean_difference": -0.456, "mean_absolute_difference_as_percent_of_the_mean_size": 10.0, "mean_absolute_difference_in_changes_between_members_as_percent_of_their_mean_size": 55.6}, "HISS against r²SCAN": {"on_each_member's_sign": {"agree": 5, "disagree": 0}, "on_each_pair's_order": {"agree": 4, "disagree": 0, "too_close_to_tell": 6}, "mean_difference": -0.738, "mean_absolute_difference_as_percent_of_the_mean_size": 16.2, "mean_absolute_difference_in_changes_between_members_as_percent_of_their_mean_size": 22.2}, "HSE06, relaxed against r²SCAN": {"on_each_member's_sign": {"agree": 4, "disagree": 0}, "on_each_pair's_order": {"agree": 4, "disagree": 0, "too_close_to_tell": 2}, "mean_difference": -0.045, "mean_absolute_difference_as_percent_of_the_mean_size": 1.0, "mean_absolute_difference_in_changes_between_members_as_percent_of_their_mean_size": 7.1}}}]}